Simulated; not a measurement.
{"material": "amorphous Al₆₂Si₂₁B₁₇ oxynitride with 47% N", "nominal_atomic_percent": {"Al": 26.96, "B": 7.39, "N": 26.56, "O": 29.95, "Si": 9.13}, "how_its_cells_were_made": "The learned potential PET-MAD-S 1.6 cooled 6 melts of about 100 atoms (starting temperature 3900 to 4200 K) at 110 to 120 K/ps, with its pressure corrected to DFT's, to 45% of their starting temperature, and then to 300 K in a few ps. VASP, in r²SCAN+rVV10 without spin, then relaxed each glass's atoms and volume at 0 K. Springs kept the hot anions from pairing. So fast a quench leaves more disorder than a real glass has, and the composition may really crystallise or unmix.", "caution": "Some of these results are doubtful; see the notes after them.", "cell": "Number 2 of 6. One cell's values scatter about the glass's.", "atoms_in_the_cell": {"Al": 27, "B": 8, "N": 27, "O": 30, "Si": 9}, "structure": {"method": "A learned potential's quench, last relaxed in r²SCAN+rVV10 by our DFT code.", "cubic_cell_side_angstrom": 10.324, "positions_angstrom": {"Al": [[6.22, 0.88, 9.01], [1.6, 4.29, 5.43], [0.27, 4.29, 8.44], [9.05, 5.63, 4.97], [1.64, 6.92, 4.66], [5.2, 5.33, 4.45], [7.65, 2.98, 4.32], [10.02, 0.01, 1.55], [1.64, 9.24, 3.06], [0.08, 2.16, 6.17], [1.79, 9.28, 5.8], [8.58, 8.58, 8.23], [1.36, 1.95, 10.22], [3.88, 1.55, 1.93], [5.0, 3.56, 8.89], [7.92, 3.56, 7.18], [6.56, 8.16, 5.1], [7.79, 5.53, 2.25], [1.38, 2.19, 3.17], [6.7, 5.93, 7.12], [2.61, 4.07, 0.32], [9.17, 3.38, 2.24], [4.35, 2.41, 4.72], [4.23, 7.46, 6.79], [9.0, 1.59, 9.2], [6.04, 7.79, 9.48], [7.2, 1.05, 1.63]], "B": [[0.19, 7.5, 2.06], [5.41, 3.53, 6.32], [3.07, 4.25, 3.18], [3.48, 1.12, 8.38], [1.23, 0.95, 7.72], [4.34, 9.53, 10.0], [3.97, 5.88, 8.98], [7.17, 3.37, 0.29]], "N": [[4.68, 0.64, 4.83], [3.21, 2.74, 3.31], [3.56, 4.64, 9.19], [0.69, 8.79, 1.35], [5.89, 3.53, 4.9], [9.15, 7.1, 1.99], [6.26, 1.06, 7.11], [9.85, 8.15, 7.0], [0.48, 8.72, 4.59], [8.48, 2.17, 5.96], [2.93, 4.85, 1.91], [8.61, 4.45, 3.68], [5.57, 6.53, 5.81], [5.62, 9.59, 9.55], [6.61, 7.58, 0.93], [3.11, 9.48, 0.07], [3.08, 5.06, 4.45], [4.59, 6.99, 8.59], [5.67, 8.66, 3.52], [6.13, 4.07, 7.48], [2.28, 7.56, 6.53], [8.09, 4.15, 1.02], [1.42, 7.06, 2.82], [7.95, 9.57, 5.59], [6.13, 5.91, 3.0], [7.41, 1.83, 10.2], [2.14, 1.27, 8.71]], "O": [[3.32, 10.27, 2.58], [8.28, 9.84, 1.7], [0.85, 2.8, 4.7], [8.25, 0.12, 8.16], [5.26, 8.89, 6.35], [9.0, 3.38, 8.54], [8.33, 7.27, 4.85], [8.78, 8.49, 9.92], [1.08, 3.66, 9.84], [2.87, 2.3, 0.72], [4.03, 7.36, 1.99], [7.21, 7.35, 8.14], [0.49, 5.68, 5.2], [5.94, 3.84, 10.29], [0.9, 3.62, 6.93], [5.55, 1.25, 1.96], [1.37, 0.6, 6.35], [4.13, 3.04, 6.41], [10.26, 1.38, 7.85], [8.25, 5.17, 6.51], [2.97, 8.92, 4.44], [0.49, 2.97, 1.94], [2.19, 6.86, 0.29], [0.57, 5.97, 8.28], [10.18, 1.05, 0.14], [4.57, 1.8, 8.98], [8.12, 1.96, 2.88], [3.73, 0.21, 7.38], [1.18, 8.48, 8.88], [0.79, 0.55, 2.87]], "Si": [[0.91, 7.41, 7.68], [4.34, 9.69, 3.76], [7.79, 0.62, 6.55], [2.68, 6.5, 1.82], [9.32, 8.53, 5.42], [8.19, 8.2, 1.06], [5.62, 7.37, 2.35], [1.81, 8.45, 0.03], [5.03, 0.19, 6.4]]}}, "density": {"method": "The volume that VASP's r²SCAN+rVV10 gave after the learned potential's quench.", "known_error": "It was 4% from the measured density (root mean square) in 45 oxide glasses and dense films.", "g_per_cm3": 2.91}, "thermal_conductivity": {"method": "Calculated by the harmonic theory of Allen and Feldman, in r²SCAN+rVV10 without spin, by our plane-wave PAW DFT code. That relaxed the cell's atoms again at its volume, to 0.003 eV/Å, and found its force constants by perturbation theory, at 500 eV and Γ. They were interpolated to 4×4×4 wavevectors, with the long-ranged forces of the Born charges. A mode's diffusivity sums its couplings to the others by the heat flux, and we gave that sum's delta function a Gaussian's standard deviation of 1.7 meV, which is four spacings of the lower half of the modes. The modes have Bose–Einstein statistics, and the structure is frozen at every temperature. Anharmonicity, the long free paths of sound waves, any electrons' heat and a film's interfaces are left out.", "known_error": "It usually reads low, and it failed its check on films. For about 55 bulk oxide glasses at room temperature, it gave a median 0.8 of the measured value, and 0.65 to 1.1 for eight in ten. About a quarter of those were measured as diffusivities, which we multiplied by our own heat capacities. For 19 oxide and nitride films the median was 0.8 too, but that range was 0.5 to 1.6, and it predicted the changes between one laboratory's films no better than assuming none. In–Zn and In–Ga–Zn oxides read 0.45 to 0.75, and no oxide of Hf or Zr could be checked. Other temperatures are nearly unchecked, and the cold values can be much lower still, as Si₃N₄'s was at 100 K.", "cautions": ["Some of these results are doubtful; see the notes after them."], "at_300_k_w_per_m_k": 1.26, "along_x_y_and_z_at_300_k_w_per_m_k": [1.31, 1.23, 1.24], "by_temperature_w_per_m_k": {"100 K": 0.507, "150 K": 0.785, "200 K": 0.994, "250 K": 1.15, "300 K": 1.26, "400 K": 1.41, "500 K": 1.49, "600 K": 1.55}, "notes_on_the_results": {"cautions": ["In this cell, halving or doubling the Gaussian changes the value at 100 K by 11%."]}}, "dielectric_response": {"method": "Perturbation theory in r²SCAN+rVV10 by our DFT code, on a shifted 2×2×2 mesh, with the ions' part from the harmonic modes at Γ. One soft mode can dominate that part in a cell.", "known_error": "These weren't themselves checked against measurements. In 356 oxide cells both constants were a median 2% above those of a method in VASP, whose static constant erred by about 25% against measured oxides. That one was 1.6 to 1.8 times too high for five of nine films with much La or Zr, and only 0.4 to 0.6 of the four highest measured constants, those of Nb₂O₅, SrTa₂O₆, LaLuO₃ and a bismuth borate.", "electronic_dielectric_constant": 3.34, "static_dielectric_constant": 9.16, "mean_born_charges_e": {"Al": 2.77, "B": 1.89, "N": -2.23, "O": -1.95, "Si": 3.17}}, "notes_on_the_results": {"caution": ["In this cell, as last relaxed in r²SCAN+rVV10 by our DFT code, boron has only two neighbours within 2 Å at 2 of 8 sites. The learned potential's fast quench often leaves such atoms, which a real glass needn't have. In r²SCAN+rVV10, cells with them typically have a harmonic mode at 1,800 to 2,100 cm⁻¹, which cells without them lack."]}, "run_times": ["r²SCAN+rVV10 relaxation, perturbation theory with a field and Allen–Feldman sums in our DFT code (101 atoms): 348 s on 16 vCPUs (AMD EPYC)."]}